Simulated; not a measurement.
{"formula": "BaBiAs", "space_group": "P2_1/m", "property": "band gap", "method": {"name": "HSE06, without phonons or spin–orbit coupling, but for the values that name the coupling", "program": "dft", "known_error": "In our tests HSE06 closed several narrow gaps, of up to 0.3 eV, and an optical one of 0.75 eV. A zero can also be false where the real crystal has a lower symmetry."}, "values": {"band_gap_eV": 0.0, "band_gap_with_spin_orbit_eV": 0.0}, "structure": {"cell": {"a": 4.652, "b": 4.438, "c": 10.034, "beta": 102.46}, "sites": [["Ba", "2e", 0.0913, 0.25, 0.1942], ["Bi", "2e", 0.7194, 0.25, 0.4916], ["As", "2e", 0.471, 0.25, 0.936]], "relaxed_in": "r²SCAN+rVV10", "starting_structure": "a guess, made by putting other elements into another crystal's structure, and relaxing or resizing it with learned potentials"}, "ground_state": {"method": "r²SCAN+rVV10", "program": "dft", "energy_above_hull_meV_per_atom": 1, "band_gap_eV": 0.0, "band_gap_with_spin_orbit_eV": 0.0, "magnetic_order": "none"}, "notes_on_the_results": {"notes": ["When HSE06 is made self-consistent with spin–orbit coupling, there is still no gap."]}, "run_times": {"this_property": ["HSE06 single point with band energies (6 atoms, 80 k-points, bands at 7 k-points): 20 s on 16 vCPUs (AMD EPYC).", "r²SCAN+SOC single point with band energies (6 atoms, 140 k-points, with a search for the band edges over many further k-points): 18 s on 16 vCPUs (AMD EPYC).", "HSE06+SOC single point with band energies (6 atoms, 80 k-points, bands at 3 k-points): 2.5 min on 16 vCPUs (AMD EPYC).", "r²SCAN single point, 2 runs (6 atoms): 7 s (48 k-points) and 20 s (432 k-points) on 4 vCPUs (AMD EPYC).", "r²SCAN single point with band energies (6 atoms, 252 k-points, bands at 335 k-points): 12 s on 16 vCPUs (AMD EPYC).", "Together these used 55 vCPU-minutes."]}}